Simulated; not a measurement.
{"formula": "CuAsO2", "space_group": "C2", "property": "Pockels effect", "method": {"name": "r²SCAN perturbation theory for χ⁽²⁾, the Raman tensors, the Born charges and the vibrations at Γ, in a clamped cell at 0 K and at low optical frequency", "program": "The DFT code, with our own scripts for combining those by Veithen, Gonze and Ghosez's formula", "known_error": "In our tests on ten bulk crystals with gaps over 1.5 eV in r²SCAN, a main entry was typically 16% from the measured one and 0.6 to 1.3 times it, but three or four times off against films of AlN and GaN, and other entries were rougher."}, "notes": ["r is in Voigt's notation, with x along a, y along b and z normal to both. Symmetry gives the entries that aren't listed, and all change sign in the inverted crystal.", "Each largest value is over all polarisations of the light and directions of the field. The field's sense, which isn't given, is the one that makes r positive, and its parts' signs follow that.", "A field E changes the refractive index n by −n³rE/2.", "Copper's filled 3d levels lie too high in r²SCAN, which often makes the gap far too narrow, so the electrons' response may be several times too large.", "The electrons' and the ions' parts are given for the six largest entries only.", "The remaining notes are on the crystal's structure and ground state.", "r²SCAN binds monovalent Cu in oxides too weakly against divalent Cu and the metal, by about 0.1 eV for each Cu atom in our test against measurement. So it makes Cu₂O unstable against CuO and Cu, though the real one is stable.", "r²SCAN puts Cu's and Ag's filled d levels too high, so such a compound's gap is typically 0.8 to 1.5 eV too narrow, and can close."], "structure": {"cell": {"a": 8.594, "b": 4.775, "c": 6.131, "beta": 111.03}, "sites": [["Cu", "4c", 0.1318, 0, 0.3233], ["As", "4c", 0.1462, 0.9941, 0.8204], ["O", "4c", 0.2426, 0.3825, 0.3442], ["O", "4c", 0.2411, 0.3423, 0.8921]], "relaxed_in": "r²SCAN", "starting_structure": "a calculated one from the Alexandria database"}, "values": {"largest_r_pm_per_V": 1.97, "largest_n3r_pm_per_V": 22.3, "largest_n3r_over_the_permittivity_along_the_field_pm_per_V": 2.55, "of_the_largest_r": {"light_polarised": "at θ = 42° from z and φ = 0° from x", "field": "along b", "electrons_part_pm_per_V": -0.12, "ions_part_pm_per_V": 2.09, "clamped_permittivity_along_the_field": 8.75, "vibrations_that_give_most": [{"frequency_cm-1": 141, "part_pm_per_V": 0.85, "kinetic_energy": "71% on O and 26% on As"}, {"frequency_cm-1": 435, "part_pm_per_V": -0.78, "kinetic_energy": "89% on O"}, {"frequency_cm-1": 551, "part_pm_per_V": 0.57, "kinetic_energy": "94% on O"}]}, "r_pm_per_V": {"r32": -1.48, "r12": -1.35, "r63": -1.03, "r61": 0.94, "r43": 0.78, "r41": -0.6, "r52": -0.55, "r22": -0.52}, "electrons_parts_pm_per_V": {"r32": 0.21, "r12": 0.81, "r63": -0.4, "r61": 0.95, "r43": 0.24, "r41": -0.42}, "ions_parts_pm_per_V": {"r32": -1.69, "r12": -2.16, "r63": -0.63, "r61": -0.01, "r43": 0.54, "r41": -0.18}, "refractive_indices_for_light_polarised": {"along b": 2.047, "at θ = 36° from z and φ = 180° from x": 2.206, "at θ = 54° from z and φ = 0° from x": 2.247}}, "ground_state": {"method": "r²SCAN", "program": "dft", "energy_above_hull_meV_per_atom": 73, "magnetic_order": "none"}, "notes_on_the_results": {"notes": ["The electrons' response keeps r²SCAN's own gap, which is about 2.2 eV on its k-mesh, though a mesh can miss the band edges. The cell is clamped, as above its acoustic resonances, so the part that a piezoelectric strain adds is left out.", "The product n³r is largest for about the same light and field as r.", "The ratio of n³r to the clamped permittivity along the field is largest for about the same light and field as r."]}, "run_times": {"this_property": ["r²SCAN DFPT Raman tensors and χ⁽²⁾ with their ground state (8 atoms, 100 k-points, further k-points of its own for the field's response): 34 s on 16 vCPUs (AMD EPYC).", "r²SCAN DFPT Γ-point phonons, permittivity and Born charges with their ground state (8 atoms, 144 k-points, further k-points of its own for the field's response): 47 s on 16 vCPUs (Intel Xeon).", "Together these used 22 vCPU-minutes."]}}